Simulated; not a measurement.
{"formula": "Sr2ZnBiP", "space_group": "P2_1/m", "property": "relaxed structure and formation energy", "method": {"name": "r²SCAN+rVV10", "program": "our DFT code", "known_error": "On compounds with a large volume per atom in our tests, it missed measured formation enthalpies by 0.06 eV per atom and volumes by 1.7% on average. Its competing phases and elements may have used one too. Put on one zero, their energies agreed within 0.13 meV per atom in nine of ten, but about one magnetic run in fifty ended in another state."}, "notes": ["A learned potential took the relaxation's first steps, and DFT finished it. No distortion of lower symmetry was looked for, except any that an order of spins or orbitals brings, so the crystal may be unstable against one.", "The values with spin–orbit coupling rest on a further run, with no atom moved. All the others leave it out. In our tests on six compounds, our DFT code and VASP differed by 0.01 eV per atom on average in the coupling's effect on the formation energy.", "The hull is built from a list of measured and predicted phases of these elements, in the same method. Most of those were relaxed by a learned potential and then loosely by DFT, which in a few left the potential's cell as it was.", "Without spin–orbit coupling, which lowers free atoms of Tl, Pb, Bi and Po, the cohesive energy is too high.", "A label such as Sr1 counts that element's sites, in the structure's order.", "Our list of phases has no other structure of this formula, so none was compared.", "Without spin–orbit coupling, the gap in r²SCAN+rVV10 of a compound of Pb, Bi or Po can be far wider than the real one, as it is in PbTe and Bi₂Te₃.", "With spin–orbit coupling a gap in r²SCAN+rVV10 is usually too narrow, so it needn't be nearer the real one than the gap without."], "caution": "Some of these results are doubtful; see the notes after them.", "values": {"formation_energy_eV_per_atom": -0.99, "energy_above_hull_meV_per_atom": 3, "cohesive_energy_eV_per_atom": 3.32, "band_gap_eV": 0.57, "gap_is_direct": false, "least_direct_gap_eV": 0.69, "density_g_per_cm3": 5.22, "volume_Å3_per_atom": 30.55, "magnetic_order": "none", "formation_energy_with_spin_orbit_eV_per_atom": -0.977, "band_gap_with_spin_orbit_eV": 0.43, "least_direct_gap_with_spin_orbit_eV": 0.58, "dimensions_of_bonding": 3, "is_polar": false, "nearest_neighbours_Å": {"Zn–P": 2.25, "Zn–Bi": 2.73, "Sr–P": 2.94}, "neighbours": {"Sr1": "2 P at 3.00 Å (97° apart), 3 Zn (1 at 3.47 and 2 at 3.59 Å) and 3 Bi (2 at 3.54 and 1 at 3.64 Å) [1 more Bi at 4.12 Å]", "Sr2": "3 P (1 at 2.94 and 2 at 3.05 Å), 3 Zn (1 at 3.54 and 2 at 3.61 Å) and 2 Bi at 3.60 Å [1 more Bi at 3.97 Å]", "Zn": "1 P at 2.25 Å and 2 Bi at 2.73 Å", "Bi": "2 Zn at 2.73 Å (111° apart) and 5 Sr (2 at 3.54, 2 at 3.60 and 1 at 3.64 Å) [1 more Sr at 3.97 Å]", "P": "1 Zn at 2.25 Å and 5 Sr (1 at 2.94, 2 at 3.00 and 2 at 3.05 Å) [PZnSr₅ octahedron, angles 83 to 100°]"}, "lowest_mixture_of_other_formulas": [{"formula": "Sr4Bi3", "space_group": "Pbam", "share_of_atoms": 0.467, "formation_energy_eV_per_atom": -1.121, "structure_is_by_analogy": true}, {"formula": "SrZn2P2", "space_group": "P-3m1", "share_of_atoms": 0.345, "formation_energy_eV_per_atom": -0.837, "structure_is_from": "the Materials Project"}, {"formula": "Sr2ZnP2", "space_group": "Cmc2_1", "share_of_atoms": 0.154, "formation_energy_eV_per_atom": -1.119, "structure_is_from": "Alexandria"}, {"formula": "Sr4Zn51", "space_group": "R-3", "share_of_atoms": 0.033, "formation_energy_eV_per_atom": -0.218, "structure_is_from": "the Materials Project"}], "energy_above_that_mixture_meV_per_atom": 3}, "structure": {"cell": {"a": 7.585, "b": 4.484, "c": 9.378, "beta": 106.74}, "sites": [["Sr", "2e", 0.1946, 0.25, 0.3932], ["Sr", "2e", 0.2259, 0.25, 0.9733], ["Zn", "2e", 0.5191, 0.25, 0.74], ["Bi", "2e", 0.6938, 0.25, 0.3014], ["P", "2e", 0.8286, 0.25, 0.8235]], "relaxed_in": "r²SCAN+rVV10", "before_relaxation": {"source": "a calculated one from the Alexandria database", "space_group": "P2_1/m", "cell": {"a": 7.71, "b": 4.528, "c": 9.496, "beta": 106.94}, "sites": [["Sr", "2e", 0.1951, 0.25, 0.3911], ["Sr", "2e", 0.2227, 0.25, 0.9738], ["Zn", "2e", 0.5189, 0.25, 0.7412], ["Bi", "2e", 0.6965, 0.25, 0.3018], ["P", "2e", 0.8286, 0.25, 0.8238]]}}, "notes_on_the_results": {"notes": ["With a gap as narrow as this crystal's, r²SCAN+rVV10 can put the wrong valley lowest, as it does in Ge.", "Through its 2 P, Sr1 shares an edge with 1 Sr, and corners with 6 Sr (Sr–P–Sr 97 to 169°). Through its 3 P, Sr2 shares edges with 3 Sr, and corners with 6 Sr (Sr–P–Sr 95 to 169°). That count leaves out Zn and Bi.", "The formation energy is relative to fcc Sr (ferromagnetic in r²SCAN+rVV10, unlike the real metal; the moments lower that metal by about 8 meV per Sr atom), hcp Zn, rhombohedral Bi and black P (measured enthalpies usually start from red P or else from white P, which lies higher).", "The Sr₄Bi₃ in the mixture lies 22 meV per atom below a measured form, which is in space group I-43d (COD 4344124).", "No moments survive from a start with parallel spins.", "The band gap is indirect, from Γ to a point near k = (0.31, 0.47, −0.17). The least direct gap lies at Γ. Here k is in the reciprocal axes of the conventional cell.", "Spin–orbit coupling changes the gap by at most a third, and on average narrows the direct gaps by under a third of the least one, so the bands are taken not to be inverted by it."]}, "run_times": {"relaxation_and_ground_state": ["The learned potential PET-MAD, first guess at the structure, which DFT may not use (10 atoms): 16 s on 4 vCPUs (Intel Xeon).", "Our DFT code, r²SCAN+rVV10 single point, 3 runs (10 atoms): from 7 s (36 k-points) to 24 s (120 k-points) on 4 vCPUs (AMD EPYC), summing to 46 s.", "Our DFT code, r²SCAN+rVV10 single point (10 atoms, 144 k-points): 8 s on 16 vCPUs (AMD EPYC).", "Our DFT code, r²SCAN+rVV10 relaxation (10 atoms, 60 k-points, 6 steps): 12 s on 16 vCPUs (AMD EPYC).", "Our DFT code, r²SCAN+rVV10 single point with band energies (10 atoms, 72 k-points, bands at 134 k-points): 14 s on 16 vCPUs (AMD EPYC).", "Our DFT code, r²SCAN+rVV10 single point with band energies, 2 runs (10 atoms, 72 k-points): 16 s (bands at 16 k-points) and 18 s (bands at 15 k-points) on 4 vCPUs (AMD EPYC).", "Our DFT code, r²SCAN+rVV10+SOC single point with band energies, 2 runs (10 atoms, 36 k-points): 12 s (bands at 13 k-points) and 14 s (with a search for the band edges over many further k-points) on 16 vCPUs (AMD EPYC).", "Together these used 22 vCPU-minutes."]}}